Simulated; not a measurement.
{"formula": "C24H24N10O8Zn", "space_group": "P-1", "property": "band gap", "method": {"name": "HSE06, without phonons or spin–orbit coupling, but for the values that name the coupling", "program": "dft", "known_error": ""}, "notes": ["Coordinates of k are in the reciprocal axes of the conventional cell."], "structure": {"cell": {"a": 7.723, "b": 8.321, "c": 11.499, "alpha": 83.25, "beta": 71.72, "gamma": 64.91}, "sites": [["Zn", "1a", 0, 0, 0], ["C", "2i", 0.0273, 0.2378, 0.5093], ["C", "2i", 0.0625, 0.427, 0.1842], ["C", "2i", 0.0463, 0.1256, 0.6087], ["C", "2i", 0.1205, 0.4517, 0.8314], ["C", "2i", 0.1265, 0.298, 0.8967], ["C", "2i", 0.171, 0.3037, 0.4573], ["C", "2i", 0.2074, 0.6245, 0.0765], ["C", "2i", 0.2285, 0.4658, 0.1369], ["C", "2i", 0.3034, 0.4783, 0.7772], ["C", "2i", 0.3305, 0.256, 0.5058], ["C", "2i", 0.3354, 0.1441, 0.6063], ["C", "2i", 0.5046, 0.6926, 0.5478], ["O", "2i", 0.1384, 0.0289, 0.1315], ["O", "2i", 0.2653, 0.8914, 0.8582], ["O", "2i", 0.3707, 0.016, 0.2044], ["O", "2i", 0.4501, 0.8568, 0.0439], ["N", "2i", 0.0328, 0.7412, 0.0606], ["N", "2i", 0.1979, 0.0798, 0.6564], ["N", "2i", 0.3156, 0.5791, 0.684], ["N", "2i", 0.3223, 0.9663, 0.1259], ["N", "2i", 0.4955, 0.5962, 0.6436], ["H", "2i", 0.0613, 0.9312, 0.348], ["H", "2i", 0.0729, 0.3037, 0.2304], ["H", "2i", 0.0971, 0.7267, 0.5276], ["H", "2i", 0.1635, 0.3904, 0.3795], ["H", "2i", 0.2401, 0.9517, 0.7804], ["H", "2i", 0.2654, 0.203, 0.9122], ["H", "2i", 0.3317, 0.6628, 0.0399], ["H", "2i", 0.3725, 0.3759, 0.1479], ["H", "2i", 0.3757, 0.9098, 0.8684], ["H", "2i", 0.3821, 0.7447, 0.5065], ["H", "2i", 0.4295, 0.408, 0.8146], ["H", "2i", 0.4565, 0.1036, 0.6475]], "relaxed_in": "r²SCAN+rVV10", "starting_structure": "a measured one from the Crystallography Open Database"}, "values": {"band_gap_eV": 3.19, "gap_type": "indirect", "valence_top_at": "zone-boundary point k = (0, 0.5, −0.5)", "conduction_bottom_at": "zone-boundary point k = (0.5, 0, 0)", "least_direct_gap_eV": 3.3, "least_direct_gap_at": "zone-boundary point k = (0.5, 0, 0)", "band_gap_with_spin_orbit_eV": 3.19}, "ground_state": {"method": "r²SCAN+rVV10", "program": "dft", "energy_above_hull_meV_per_atom": 366, "band_gap_eV": 2.4, "magnetic_order": "none"}, "notes_on_the_results": {"notes": ["Spin–orbit coupling doesn't change the gap in r²SCAN on this structure, and so is taken not to change HSE06's.", "The remaining notes are on the crystal's structure and ground state.", "Its volume ends 8% smaller than in the measured structure from which it began. The calculation leaves out thermal and zero-point expansion."]}, "run_times": {"this_property": ["HSE06 single point with band energies (67 atoms, 18 k-points, bands at 6 k-points): 32 s on 32 vCPUs (Intel Xeon).", "r²SCAN single point, 2 runs (67 atoms): 8 s (18 k-points) and 48 s (75 k-points) on 16 vCPUs (Intel Xeon).", "r²SCAN single point with band energies, 2 runs (67 atoms, 18 k-points): 18 s (bands at 7 k-points) and 29 s (bands at 96 k-points) on 16 vCPUs (Intel Xeon).", "r²SCAN+SOC single point with band energies (67 atoms, 18 k-points, with a search for the band edges over many further k-points): 47 s on 16 vCPUs (Intel Xeon).", "Together these used 57 vCPU-minutes.", "Of these, the runs added for a study of the band edges with spin–orbit coupling (methods run: r²SCAN, r²SCAN+SOC) used 40 vCPU-minutes.", "A calculation may also rest on runs that weren't added for it."]}}